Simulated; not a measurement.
{"formula": "Ca2BiNbO6", "space_group": "Cmc2_1", "property": "lattice thermal conductivity", "of": {"temperature_K": 600}, "method": {"name": "the phonons' Boltzmann equation with three-phonon, four-phonon and isotope scattering, and wave-like tunnelling between branches, on forces from r²SCAN", "program": "The DFT code, phono3py 4.13 and FourPhonon 1.3, with our own scripts for the force constants", "known_error": "In our tests near 300 K, some in PBEsol, crystals that were too anharmonic for this method or had imaginary modes came out at 0.3 to 4 times the measured value."}, "notes": ["The crystal is taken as perfectly ordered, and any mixing of its elements on one kind of site, as in a solid solution, would usually lower the conductivity, and greatly if their masses differ widely.", "An element's sites are numbered in the order in which the structure lists them.", "Wavevectors q are in the reciprocal axes of the conventional cell. After ≡ comes the shortest equivalent one.", "The vibrations are calculated without spin–orbit coupling, which can shift them with such heavy atoms.", "The remaining notes are on the crystal's structure and ground state.", "With spin–orbit coupling a gap in r²SCAN is usually too narrow, so it needn't be nearer the real one than the gap without."], "caution": "Some of these results are doubtful; see the notes after them.", "values": {"conductivity_W_per_m_K": null}, "structure": {"cell": {"a": 8.998, "b": 12.129, "c": 5.645}, "sites": [["Ca", "8b", 0.197, 0.1044, 0], ["Bi", "4a", 0, 0.4127, 0.0168], ["Nb", "4a", 0, 0.186, 0.4606], ["O", "4a", 0, 0.0499, 0.3107], ["O", "4a", 0, 0.1849, 0.7907], ["O", "8b", 0.1518, 0.4943, 0.7553], ["O", "8b", 0.1643, 0.2528, 0.3299]], "relaxed_in": "r²SCAN", "starting_structure": "a calculated one from the Open Quantum Materials Database"}, "ground_state": {"method": "r²SCAN", "program": "dft", "energy_above_hull_meV_per_atom": 40, "magnetic_order": "none"}, "notes_on_the_results": {"notes": ["The conductivity isn't settled, since at 600 K the calculated widths of its phonons are on average 15.6% of their frequencies, counting none as over 100%, and we trust this perturbation theory only up to 8%. Without four-phonon scattering, whose calculated rates are unsure once they are so high, the mean width would be 9.0%. The fitted force constants give no imaginary phonon.", "The solution itself came to 0.97 W/(m K), as a mean over directions. That and the figures below may be far off, and count as no values. In our tests, crystals that were too anharmonic mostly came out at 0.4 to 0.9 times their measured conductivities, but CuI at 4 times. The force constants were fitted to the forces in 70 randomly displaced supercells, with Born charges found by perturbation theory with r²SCAN.", "By direction, the solution came to 0.97 W/(m K) along a, 0.77 along b and 1.16 along c.", "The heat capacity is 2.52 MJ/(m³ K). In displacements as large as classical thermal motion's, the cubic forces are 22% of the harmonic ones. The strongest bonds set that figure, which says little of a loosely held atom. Over all the modes, most of which carry little heat, the phonons' widths are on average 15.6% of their frequencies, and would be 9.0% without four-phonon scattering. Four-phonon collisions make 31% of the scattering of those that carry the heat.", "Half of the heat is carried by phonons below 45 cm⁻¹, and nine tenths below 441, in a spectrum that reaches 844 and whose widest gap runs from 553 to 697. Half is carried by free paths of over 2.1 nm, in modes that hold 0.95% of the heat capacity. Half is carried by phonons that are faster than 2.2 km/s, and half by those that live longer than 0.90 ps. These medians follow whichever modes still carry the heat, so more scattering can raise them.", "By frequency, in steps of 100 cm⁻¹ from zero, the shares of the heat are 68, 7, 6, 7, 6 and 2%, with 4% above 600. By branch, counted from the lowest at each wavevector, the first 6 carry 11, 33, 17, 2, 2 and 2%, and the other 54 together 34%.", "These are the 8 modes with the largest shares of the heat on this mesh of 270 wavevectors, each with its number of equivalent wavevectors, its frequency, speed and lifetime, and their joint share: branch 3 at q = (0, 0, 1/9), ×2, 37 cm⁻¹, 5.2 km/s, 5.4 ps, 6.0%; branch 2 at q = (0, 0, 1/9), ×2, 14 cm⁻¹, 2.2 km/s, 21 ps, 4.2%; branch 2 at q = (1/5, 1/3, 1/9), ×8, 35 cm⁻¹, 2.7 km/s, 3.2 ps, 3.9%; branch 2 at q = (1/5, 0, 0), ×2, 18 cm⁻¹, 2.4 km/s, 12 ps, 3.4%; branch 3 at q = (1/5, 0, 0), ×2, 38 cm⁻¹, 4.8 km/s, 2.7 ps, 3.3%; branch 2 at q = (1/5, 0, 1/9), ×4, 31 cm⁻¹, 3.0 km/s, 4.0 ps, 3.0%; branch 2 at q = (0, 1/3, 0), ×2, 20 cm⁻¹, 2.2 km/s, 7.4 ps, 2.4%; branch 1 at q = (0, 0, 1/9), ×2, 14 cm⁻¹, 2.1 km/s, 8.9 ps, 1.6%. The modes nearest Γ also stand for the longer waves that the mesh misses, so their shares, and those of the lowest frequencies, depend on the mesh. The four-phonon rates are sampled at random, so the lifetime and share of a mode that is scattered mostly that way can be far off.", "It would be 21% higher without four-phonon scattering, the same with one isotope of each element, and the same by relaxation times, which treat every collision as resisting the flow. Tunnelling between modes gives 64% of it, or 0.62 W/(m K), which is left out of the shares of the heat above. Our own correction for the longest sound waves, which phono3py's mesh samples poorly, gives 5% of the conductivity. In grains of 100 nm, whose walls scatter every phonon, it is 0.94 W/(m K), or 97% as much. That includes 0.62 W/(m K) of tunnelling, which was calculated again with the walls' scattering added to the modes' widths. Of the heat in those grains, tunnelling aside, half is carried below 48 cm⁻¹ and nine tenths below 449, and the lowest three branches carry 57%. With tunnelling, the conductivity within such a grain is 0.94 W/(m K) along a, 0.76 along b and 1.11 along c. Tunnelling isn't calculated again for the mean values without four-phonon scattering and with one isotope of each element, but is held at 0.62 W/(m K).", "By the fitted force constants, the lowest optical mode at Γ is 69 cm⁻¹, with 66% of its kinetic energy on Bi and 19% on Ca; and the lowest mode of the waves that double the cell, at the zone-boundary point q = (1, 0, 0) ≡ (0, 1, 0), is 14 cm⁻¹, with 40% of its kinetic energy on Ca, 30% on O (17% on O1) and 22% on Nb. Under 40 cm⁻¹ the fit can be off by tens of cm⁻¹, and can hide a weak instability. A mode can be low because its atoms are heavy, so these shares needn't show which atom is held most loosely.", "At 600 K its phonons are strongly damped. Heat then also shifts their frequencies, which is left out, and can change the value by a third or more.", "In its harmonic spectrum, by frozen waves, a mode at Γ or on the zone's boundary is too soft, beside the calculation's noise, to be sure of its frequency or that it's real.", "The remaining notes are on the crystal's structure and ground state.", "Without spin–orbit coupling, a wide gap in r²SCAN of an oxide of Bi is typically within about 10% of the measured edge of absorption."]}, "run_times": {"this_property": ["Drawing of randomly displaced supercells: 2 s on 4 vCPUs (AMD EPYC).", "r²SCAN single point, 66 runs: from 9 s (100 atoms, 2 k-points) to 35 s (100 atoms, 6 k-points) on 16 vCPUs (AMD EPYC), summing to 18 min.", "r²SCAN single point, 8 runs: from 17 s (60 atoms, 3 k-points) to 24 s (60 atoms, 4 k-points) on 4 vCPUs (AMD EPYC), summing to 2.7 min.", "r²SCAN DFPT permittivity and Born charges with their ground state (20 atoms, 36 k-points, further k-points of its own for the field's response): 18 s on 16 vCPUs (AMD EPYC).", "phono3py and FourPhonon, phonon Boltzmann transport with three-phonon scattering and randomly sampled four-phonon processes, after a fit of force constants to given forces (20 atoms, 270 three-phonon q-points): 8.7 min on 16 vCPUs (AMD EPYC).", "Together these used 7.3 vCPU-hours."]}}